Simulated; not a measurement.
{"formula": "MnIr6Al5", "space_group": "Cmmm", "property": "surface energy and work function", "of": {"face": "(0 1 0)", "termination": "Ir2Al2, with MnIr2Al at 2.13 Å beneath it as cut"}, "method": {"name": "r²SCAN on a slab", "program": "dft", "known_error": "In our r²SCAN tests on four faces of Fe and Ni, work functions were 0.25 to 1.0 eV too low, and Fe's mean surface energy matched measurement; other magnets' are untested."}, "notes": ["The slab was started in the crystal's magnetic order, and no other was tried at the face.", "The surface stress is rough: in our test on one face of a metal, it went from 0.8 to 1.9 N/m with the mesh and the thickness.", "The moments are sizes, for each element's outermost atoms, however deep those lie. Each is within a sphere whose radius is about 0.4 of its atom's shortest bond, so a change in that bond at the face changes the value by that alone.", "The cut breaks 31.4 Ir–Al (2.57 to 2.61 Å), 15.7 Al–Al (3.00 to 3.04 Å) and 15.7 Ir–Ir (2.96 Å) bonds per nm², for the two new faces together.", "The slab is bare and stoichiometric. A learned potential (PET-OMat) chose its cut and starting positions, from which r²SCAN relaxed it. A reconstruction may have been missed, and no other thickness was tried.", "The values leave out spin–orbit coupling.", "The remaining notes are on the crystal's structure and ground state.", "r²SCAN can give a metal moments that are too large, or that the real one lacks, and can choose the wrong order."], "caution": "The crystal's structure or ground state is in some doubt; see the notes after the results.", "values": {"surface_energy_J_per_m2": 2.28, "work_function_eV": 5.13, "tensile_surface_stress_averaged_over_directions_N_per_m": 4.9, "outer_atoms_move_out_from_slab_middle_A": {"Al": 0.1, "Ir": -0.11}, "moment_within_spheres_of_topmost_atoms_μB": {"Mn": 3.54}, "their_moment_within_spheres_in_the_crystal_μB": {"Mn": 3.87}}, "structure": {"cell": {"a": 4.243, "b": 12.729, "c": 6.007}, "sites": [["Mn", "2a", 0, 0, 0], ["Ir", "4l", 0, 0.5, 0.2553], ["Ir", "8n", 0, 0.1686, 0.2513], ["Al", "2d", 0, 0, 0.5], ["Al", "4i", 0, 0.3355, 0], ["Al", "4j", 0, 0.3332, 0.5]], "relaxed_in": "r²SCAN", "starting_structure": "a calculated one from the Alexandria database", "slab": {"atoms": 24, "thickness_A": 12.7, "surface_cell": {"a": 4.24, "b": 6.01, "gamma": 90.0}}}, "ground_state": {"method": "r²SCAN", "program": "dft", "energy_above_hull_meV_per_atom": 0, "magnetic_order": "ferromagnetic", "kind_of_order_is_decided_in_this_method": false}, "notes_on_the_results": {"notes": ["The remaining notes are on the crystal's structure and ground state.", "The magnetic order is undecided, since the lowest states are too close to rank with confidence."]}, "run_times": {"this_property": ["The learned potential PET-OMat, first guess at the structure, which DFT may not use (12 atoms): 10 s on 4 vCPUs (AMD EPYC).", "The learned potential PET-OMat, screening and relaxations of candidate slabs, 4 runs: from 18 s (at most 96 atoms, 1 face) to 2.7 min (at most 96 atoms, 13 faces) on 16 vCPUs (Intel Xeon), summing to 4.2 min.", "r²SCAN relaxation in a fixed cell, 5 runs (spin-polarised, cell with vacuum): from 65 s (24 atoms, 54 k-points, 5 steps) to 3.0 min (48 atoms, 30 k-points, 4 steps) on 16 vCPUs (Intel Xeon), summing to 9.4 min.", "r²SCAN single point, 10 runs (spin-polarised): from 55 s (24 atoms, 117 k-points, cell with vacuum) to 5.3 min (48 atoms, 63 k-points, cell with vacuum) on 16 vCPUs (Intel Xeon), summing to 24 min.", "Together these used 10 vCPU-hours.", "These runs were for 5 cuts of its faces together."]}}